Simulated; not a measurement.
{"material": "amorphous SiO₂/largely crystalline HfO₂ with an oxide layer of 50% Al and 50% W", "family": "dipole layers between amorphous silica and largely crystalline hafnia", "design": {"dopant": "Al", "codopant": "W", "share": 50}, "added_cations_1e14_per_cm2": {"Al": 3.63, "W": 3.63}, "method": "Learned potentials made this structure. NEP89 quenched the two films, and PET-MAD relaxed them, and then, with every mass set to 25 u, melted the middle of the stack at 5000 K, held it at 3200 K for 4.5 ps, cooled it to 1400 K in 9 ps and then to 100 K, and relaxed it. r²SCAN at 500 eV (PAW, Γ point, dipole correction) then relaxed it for up to 12 steps, towards 0.12 eV/Å. Atoms tagged 0 stayed where the potentials put them, and those tagged 2 moved as one body. The undoped stacks' and crystalline oxides' values were calculated beforehand in the DFT code, with the same PAW files. A threshold shift is the vacuum step of a blank, which is the same stack with a layer of HfO₂, less this stack's.", "check_against_measurements": "This method missed its check: for six elements, differences between mean shifts were 0.32 V off, where 0.25 was allowed and predicting no change gives 0.44. That supports a large change's direction, and not its size. The other quantities are unchecked. Measured with Al alone, in other stacks: +40 mV for each 10¹⁴/cm² (Suarez-Segovia et al., IEEE Electron Device Letters), and +0.12 V for 0.56 nm of its oxide (Zheng et al., IEEE Transactions on Electron Devices, 2022). No measured shift was compared for W.", "limits": "There is no silicon channel, gate metal or fixed charge, and the layer was put at the interface by hand. The potentials have no explicit long-range electrostatics. PET-MAD's energies favour large dipoles more than r²SCAN's do, so it probably exaggerates differences between layers. The slab's free faces can set its gap. The melt's height is fixed by an assumed volume for each oxide, which the added thickness mostly repeats.", "note": "This is one small glass. Its step scatters from glass to glass by 0.6 to 1.2 V, depending on the layer, so only the mean of many is a prediction. A state's shares are as the DFT code divides it among the atoms, and another division would give other shares.", "zero_of_the_shifts": "The blank only adds HfO₂ to HfO₂, which should shift nothing, yet its vacuum step lies 0.26 ± 0.05 V from that of the stack with no layer, for an unknown cause. So the zero of these shifts is unsure by about that much, and those from the blank were mostly more negative than the measured ones.", "threshold_shift_of_all_cells_V": {"mean": 0.095, "standard_error": 0.073, "cells": 124, "mean_from_the_stack_with_no_layer": 0.362}, "r2SCAN": {"vacuum_step_hafnia_less_silica_eV": -2.569, "slab_gap_eV": 3.01, "highest_filled_state_shares": {"O": 0.95, "Si": 0.04, "Hf": 0.01, "W": 0.0, "Al": 0.0}, "lowest_empty_state_shares": {"O": 0.39, "Si": 0.01, "Hf": 0.03, "W": 0.56, "Al": 0.0}, "threshold_shift_V": 1.571, "largest_force_left_eV_per_angstrom": 0.14, "dopants": {"Al": {"effective_coordination_number": 4.56, "oxygen_bond_angstrom": 1.835, "share_of_its_oxygens_on_Si": 0.18, "share_of_its_oxygens_on_Hf": 0.76}, "W": {"effective_coordination_number": 4.74, "oxygen_bond_angstrom": 1.853, "share_of_its_oxygens_on_Si": 0.2, "share_of_its_oxygens_on_Hf": 0.65}}, "Si_O_Si_bridges": 42, "oxygens_on_one_Si": 11, "O_O_bonds": 0}, "structure_from_the_learned_potentials": {"cell_angstrom": [10.5, 10.5, 30.0], "elements": "O O Si Si Si Si O Si O O O Si O O O O O O O O Si Si Si Si O O O O O O O Si O O O O O O Si O Si O O O Si Si Si Si O O Si Si Si O O O Si O O O O O O Si Si Si O O O O O O Hf O O O Hf O Hf O O Hf Hf O Hf O O O O Hf O Hf Hf O O O O O O O O O O O O O O O O Hf O O Hf Hf O Hf O O O O Hf Hf Hf O Hf Hf Hf Hf O O O O O O Hf O O O O Hf Hf O O Hf O O O W O O O O O O Al Al O W O Al O W W O O O O O O Al", "tags": "01000011111001110101001001000010001001101101101111101111101100010011000011211122222122212221112211222121211111121222211212121221121122211211212111111111111111111111111111", "positions_angstrom": [[1.488, 1.186, 7.248], [3.641, 1.327, 10.358], [5.208, 3.607, 6.592], [2.001, 6.512, 8.813], [0.108, 1.765, 7.942], [2.524, 10.424, 7.022], [0.878, 3.404, 11.721], [7.986, 1.689, 14.323], [2.306, 1.052, 12.64], [1.232, 9.066, 11.968], [4.368, 2.845, 12.268], [10.142, 4.735, 8.242], [2.964, 9.984, 8.541], [6.134, 8.692, 12.632], [4.728, 9.418, 10.367], [7.114, 1.612, 15.748], [0.076, 7.246, 5.448], [9.624, 7.798, 10.145], [6.92, 10.474, 6.46], [8.616, 8.198, 13.212], [5.449, 0.636, 6.794], [6.545, 5.991, 6.733], [4.471, 4.469, 12.004], [3.738, 6.014, 6.457], [5.057, 3.62, 8.208], [6.785, 4.006, 10.243], [7.717, 6.801, 5.978], [5.443, 2.107, 6.115], [2.614, 6.814, 5.624], [1.752, 9.341, 6.09], [2.211, 7.135, 10.284], [5.653, 4.68, 9.271], [9.348, 0.839, 7.433], [1.266, 7.563, 7.816], [7.97, 9.791, 11.194], [9.539, 5.99, 7.422], [3.376, 6.123, 8.042], [3.526, 8.075, 12.343], [8.317, 4.164, 10.744], [9.103, 8.836, 6.563], [4.714, 9.156, 11.988], [0.249, 1.782, 9.569], [10.342, 3.314, 7.462], [8.866, 2.708, 11.214], [6.708, 4.436, 14.054], [9.23, 7.217, 6.377], [3.737, 1.4, 11.992], [7.626, 9.362, 12.743], [4.531, 4.975, 10.435], [9.106, 4.494, 9.399], [10.421, 2.238, 11.136], [4.172, 0.146, 9.419], [1.992, 7.618, 11.827], [8.638, 5.296, 11.847], [9.557, 2.072, 14.701], [1.035, 6.467, 12.606], [1.076, 10.492, 12.728], [7.96, 9.428, 8.657], [10.405, 0.838, 12.001], [7.779, 0.248, 13.62], [6.523, 4.466, 6.166], [3.907, 4.44, 6.029], [3.986, 0.092, 6.274], [8.619, 8.932, 10.023], [1.427, 7.761, 6.2], [8.323, 10.082, 7.231], [5.786, 4.954, 12.823], [3.176, 5.058, 12.73], [5.176, 6.732, 6.266], [1.083, 5.178, 8.853], [6.45, 5.825, 8.384], [5.37, 0.556, 8.414], [7.411, 1.439, 20.378], [1.672, 8.387, 16.146], [7.414, 4.243, 22.73], [2.276, 10.231, 17.755], [5.585, 9.603, 18.74], [3.828, 6.097, 18.754], [7.415, 8.024, 24.108], [0.419, 6.777, 22.527], [3.914, 4.249, 22.739], [5.665, 5.36, 23.013], [3.912, 8.027, 24.114], [9.167, 7.997, 20.058], [5.665, 0.116, 23.021], [0.414, 4.248, 22.739], [9.164, 1.478, 24.501], [1.22, 1.61, 16.042], [2.163, 1.483, 24.508], [3.914, 2.779, 24.132], [5.664, 1.48, 24.499], [0.459, 6.651, 20.316], [7.478, 6.849, 20.457], [3.822, 3.19, 19.981], [2.164, 9.175, 24.545], [2.164, 3.928, 24.552], [0.842, 10.184, 14.324], [2.41, 0.547, 20.756], [9.161, 3.923, 24.55], [0.417, 9.502, 22.729], [3.907, 1.53, 22.546], [4.277, 2.185, 15.694], [2.163, 6.733, 24.492], [1.397, 2.488, 19.165], [7.413, 1.525, 22.544], [9.076, 0.306, 20.966], [2.259, 5.608, 20.82], [10.094, 7.128, 15.252], [9.15, 5.572, 20.889], [3.564, 4.215, 15.605], [4.64, 0.187, 12.566], [3.902, 6.778, 22.528], [9.299, 6.347, 13.39], [0.416, 8.025, 24.113], [5.666, 9.171, 24.54], [2.164, 0.121, 23.026], [7.414, 9.498, 22.722], [1.86, 8.169, 20.606], [5.977, 8.148, 20.12], [3.913, 9.502, 22.729], [3.369, 7.539, 17.216], [0.414, 2.778, 24.133], [5.562, 4.354, 19.242], [9.166, 6.728, 24.481], [0.3, 1.493, 20.381], [9.164, 5.359, 23.013], [2.164, 5.365, 23.017], [3.813, 7.165, 20.476], [5.525, 5.711, 20.887], [5.667, 3.925, 24.551], [6.429, 3.1, 20.441], [9.119, 2.583, 19.737], [5.662, 6.731, 24.479], [0.416, 1.53, 22.546], [7.414, 2.776, 24.129], [0.403, 4.89, 19.205], [5.436, 0.544, 20.688], [9.163, 9.168, 24.538], [2.036, 3.521, 14.424], [8.99, 4.371, 18.623], [9.166, 0.115, 23.022], [5.369, 1.039, 17.908], [7.413, 6.772, 22.525], [2.295, 4.167, 18.844], [5.11, 8.504, 17.199], [1.856, 4.113, 16.835], [7.564, 10.322, 18.999], [5.733, 2.359, 16.722], [9.427, 6.248, 17.681], [3.463, 10.299, 15.278], [7.351, 2.982, 13.607], [7.292, 5.542, 18.976], [7.825, 5.519, 14.434], [3.72, 8.912, 19.328], [9.192, 9.582, 19.272], [2.066, 9.66, 19.515], [5.732, 4.126, 15.337], [10.417, 7.533, 16.936], [9.768, 3.669, 16.853], [1.473, 4.588, 12.901], [3.578, 6.178, 15.898], [1.907, 10.32, 15.927], [0.364, 3.213, 15.476], [1.311, 7.22, 18.259], [10.471, 4.567, 14.21], [0.343, 10.255, 19.4], [4.431, 3.797, 17.565], [9.554, 9.001, 17.488], [6.935, 3.354, 17.867], [3.939, 1.605, 20.737]]}, "structure_after_r2SCAN": {"cell_angstrom": [10.5, 10.5, 30.0], "elements": "O O Si Si Si Si O Si O O O Si O O O O O O O O Si Si Si Si O O O O O O O Si O O O O O O Si O Si O O O Si Si Si Si O O Si Si Si O O O Si O O O O O O Si Si Si O O O O O O Hf O O O Hf O Hf O O Hf Hf O Hf O O O O Hf O Hf Hf O O O O O O O O O O O O O O O O Hf O O Hf Hf O Hf O O O O Hf Hf Hf O Hf Hf Hf Hf O O O O O O Hf O O O O Hf Hf O O Hf O O O W O O O O O O Al Al O W O Al O W W O O O O O O Al", "tags": "01000011111001110101001001000010001001101101101111101111101100010011000011211122222122212221112211222121211111121222211212121221121122211211212111111111111111111111111111", "positions_angstrom": [[1.488, 1.186, 7.248], [3.639, 1.379, 10.29], [5.208, 3.607, 6.592], [2.001, 6.512, 8.813], [0.108, 1.765, 7.942], [2.524, 10.424, 7.022], [0.77, 3.512, 11.552], [7.8, 1.966, 14.153], [2.183, 1.159, 12.482], [1.145, 9.174, 11.816], [4.268, 2.965, 12.186], [10.142, 4.735, 8.242], [2.964, 9.984, 8.541], [5.999, 8.818, 12.736], [4.691, 9.445, 10.406], [6.954, 1.913, 15.584], [0.076, 7.246, 5.448], [9.176, 7.755, 10.56], [6.92, 10.474, 6.46], [8.518, 8.52, 13.224], [5.449, 0.636, 6.794], [6.545, 5.991, 6.733], [4.372, 4.582, 11.921], [3.738, 6.014, 6.457], [5.057, 3.62, 8.208], [6.718, 3.982, 10.258], [7.717, 6.801, 5.978], [5.443, 2.107, 6.115], [2.614, 6.814, 5.624], [1.752, 9.341, 6.09], [2.216, 7.193, 10.253], [5.653, 4.68, 9.271], [9.348, 0.839, 7.433], [1.266, 7.563, 7.816], [7.68, 9.974, 11.153], [9.539, 5.99, 7.422], [3.376, 6.123, 8.042], [3.41, 8.197, 12.373], [8.254, 4.183, 10.699], [9.103, 8.836, 6.563], [4.611, 9.264, 12.032], [0.222, 1.782, 9.55], [10.342, 3.314, 7.462], [8.777, 2.734, 11.184], [6.627, 4.741, 13.918], [9.23, 7.217, 6.377], [3.648, 1.51, 11.912], [7.445, 9.588, 12.742], [4.466, 5.042, 10.357], [9.068, 4.483, 9.363], [10.331, 2.298, 11.057], [4.172, 0.146, 9.419], [1.931, 7.741, 11.754], [8.517, 5.36, 11.74], [9.375, 2.28, 14.479], [0.94, 6.591, 12.459], [0.962, 10.591, 12.588], [7.96, 9.428, 8.657], [10.263, 0.905, 11.913], [7.543, 0.52, 13.511], [6.523, 4.466, 6.166], [3.907, 4.44, 6.029], [3.986, 0.092, 6.274], [8.358, 8.973, 10.124], [1.427, 7.761, 6.2], [8.323, 10.082, 7.231], [5.636, 5.189, 12.718], [3.076, 5.14, 12.713], [5.176, 6.732, 6.266], [1.083, 5.178, 8.853], [6.45, 5.825, 8.384], [5.37, 0.556, 8.414], [6.998, 1.863, 19.778], [1.502, 8.698, 16.0], [7.039, 4.539, 22.254], [2.002, 10.707, 17.523], [5.244, 9.853, 18.312], [3.533, 6.259, 18.325], [7.04, 8.32, 23.633], [0.045, 7.074, 22.051], [3.54, 4.545, 22.263], [5.29, 5.656, 22.537], [3.538, 8.323, 23.639], [8.752, 8.301, 19.641], [5.29, 0.412, 22.546], [0.04, 4.544, 22.263], [8.789, 1.774, 24.026], [1.02, 1.91, 15.79], [1.789, 1.779, 24.033], [3.539, 3.075, 23.657], [5.29, 1.776, 24.023], [0.069, 6.981, 19.881], [7.082, 7.109, 19.975], [3.322, 3.462, 19.51], [1.79, 9.472, 24.07], [1.79, 4.224, 24.076], [0.647, 10.326, 14.162], [2.058, 0.852, 20.332], [8.786, 4.22, 24.075], [0.042, 9.798, 22.253], [3.532, 1.826, 22.07], [4.17, 2.442, 15.1], [1.788, 7.029, 24.016], [0.926, 2.785, 18.67], [7.038, 1.822, 22.068], [8.633, 0.618, 20.452], [1.894, 5.905, 20.372], [10.079, 7.253, 14.966], [8.746, 5.862, 20.422], [3.359, 4.484, 15.159], [4.522, 0.311, 12.553], [3.528, 7.074, 22.053], [9.178, 6.645, 13.071], [0.042, 8.322, 23.638], [5.292, 9.467, 24.065], [1.79, 0.417, 22.551], [7.04, 9.794, 22.247], [1.514, 8.461, 20.215], [5.576, 8.396, 19.708], [3.538, 9.799, 22.253], [3.188, 7.713, 16.8], [0.04, 3.074, 23.658], [5.167, 4.513, 18.928], [8.791, 7.024, 24.005], [-0.067, 1.763, 19.933], [8.79, 5.655, 22.537], [1.789, 5.662, 22.542], [3.446, 7.409, 20.012], [5.164, 5.973, 20.45], [5.293, 4.221, 24.076], [5.663, 3.24, 20.342], [8.756, 2.977, 19.508], [5.288, 7.027, 24.004], [0.041, 1.826, 22.07], [7.04, 3.072, 23.654], [0.021, 5.153, 18.906], [5.04, 0.741, 20.174], [8.788, 9.465, 24.063], [1.797, 3.645, 14.148], [8.655, 4.662, 18.292], [8.791, 0.411, 22.546], [4.874, 1.203, 17.401], [7.038, 7.068, 22.049], [1.862, 4.478, 18.463], [4.901, 8.668, 16.8], [1.616, 4.467, 16.435], [7.185, 10.606, 18.494], [5.404, 2.573, 16.351], [9.083, 6.599, 17.419], [3.28, 10.592, 15.098], [7.223, 3.28, 13.437], [6.875, 5.709, 18.544], [7.724, 5.864, 14.221], [3.332, 9.078, 18.793], [8.806, 9.894, 18.868], [1.741, 9.946, 19.152], [5.681, 4.422, 15.224], [10.174, 7.788, 16.631], [9.485, 3.959, 16.568], [1.298, 4.728, 12.709], [3.377, 6.414, 15.418], [1.712, 10.635, 15.723], [0.13, 3.476, 15.218], [1.014, 7.348, 17.927], [10.27, 4.786, 13.943], [-0.011, 10.488, 19.03], [4.206, 3.96, 17.128], [9.305, 9.294, 17.079], [6.605, 3.212, 17.958], [3.64, 1.913, 20.28]]}, "run_times": ["melt and quench of 2 cells with the learned potential PET-MAD, 64 runs (170 atoms): 2,884 to 5,459 s each on 4 vCPUs (AMD EPYC).", "r²SCAN relaxation, 127 runs (170 atoms): 126 to 1,342 s each on 16 vCPUs (AMD EPYC, Intel Xeon).", "HSE06 single point, 4 runs (170 atoms): 478 to 1,537 s each on 16 vCPUs (AMD EPYC, Intel Xeon)."]}